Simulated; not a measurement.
{"material": "amorphous SiO₂/largely crystalline HfO₂ with an oxide layer of 75% Ag and 25% Ti", "family": "dipole layers between amorphous silica and largely crystalline hafnia", "design": {"dopant": "Ag", "codopant": "Ti", "share": 25}, "added_cations_1e14_per_cm2": {"Ag": 5.44, "Ti": 1.81}, "method": "Learned potentials made this structure. NEP89 quenched the two films, and PET-MAD relaxed them, and then, with every mass set to 25 u, melted the middle of the stack at 5000 K, held it at 3200 K for 4.5 ps, cooled it to 1400 K in 9 ps and then to 100 K, and relaxed it. r²SCAN at 500 eV (PAW, Γ point, dipole correction) then relaxed it for up to 12 steps, towards 0.12 eV/Å. Atoms tagged 0 stayed where the potentials put them, and those tagged 2 moved as one body. The undoped stacks' and crystalline oxides' values were calculated beforehand in the DFT code, with the same PAW files. A threshold shift is the vacuum step of a blank, which is the same stack with a layer of HfO₂, less this stack's.", "check_against_measurements": "This method missed its check: for six elements, differences between mean shifts were 0.32 V off, where 0.25 was allowed and predicting no change gives 0.44. That supports a large change's direction, and not its size. The other quantities are unchecked. No measured shift was compared for Ag. Measured with Ti alone, in other stacks: about +0.25 V for 1 nm of its oxide (Maeng et al., Applied Physics Letters 96, 082905, 2010).", "limits": "There is no silicon channel, gate metal or fixed charge, and the layer was put at the interface by hand. The potentials have no explicit long-range electrostatics. PET-MAD's energies favour large dipoles more than r²SCAN's do, so it probably exaggerates differences between layers. The slab's free faces can set its gap. The melt's height is fixed by an assumed volume for each oxide, which the added thickness mostly repeats.", "note": "This is one small glass. Its step scatters from glass to glass by 0.6 to 1.2 V, depending on the layer, so only the mean of many is a prediction. A state's shares are as the DFT code divides it among the atoms, and another division would give other shares.", "zero_of_the_shifts": "The blank only adds HfO₂ to HfO₂, which should shift nothing, yet its vacuum step lies 0.26 ± 0.05 V from that of the stack with no layer, for an unknown cause. So the zero of these shifts is unsure by about that much, and those from the blank were mostly more negative than the measured ones.", "threshold_shift_of_all_cells_V": {"mean": -0.882, "standard_error": 0.079, "cells": 122, "mean_from_the_stack_with_no_layer": -0.603}, "r2SCAN": {"vacuum_step_hafnia_less_silica_eV": -0.507, "slab_gap_eV": 2.455, "highest_filled_state_shares": {"Si": 0.0, "O": 0.43, "Hf": 0.03, "Ag": 0.53, "Ti": 0.02}, "lowest_empty_state_shares": {"Si": 0.01, "O": 0.38, "Hf": 0.04, "Ag": 0.55, "Ti": 0.03}, "threshold_shift_V": -1.094, "largest_force_left_eV_per_angstrom": 0.082, "dopants": {"Ag": {"effective_coordination_number": 2.67, "oxygen_bond_angstrom": 2.235, "share_of_its_oxygens_on_Si": 0.07, "share_of_its_oxygens_on_Hf": 0.87}, "Ti": {"effective_coordination_number": 4.09, "oxygen_bond_angstrom": 1.848, "share_of_its_oxygens_on_Si": 0.12, "share_of_its_oxygens_on_Hf": 0.62}}, "Si_O_Si_bridges": 47, "oxygens_on_one_Si": 2, "O_O_bonds": 0}, "structure_from_the_learned_potentials": {"cell_angstrom": [10.5, 10.5, 29.0], "elements": "Si Si Si Si O Si O O O O O O O O Si O Si O O O O Si Si O Si O Si Si O Si O Si O O Si O O Si Si O Si O O O Si O Si O O O O O O O O Si O O O Si O O O O O O Si O O O Si O O O O Hf Hf Hf O O Hf O Hf O Hf O O Hf O O Hf Hf O O Hf Hf O O Hf Hf O O O O Hf O O Hf O Hf O O Hf O O O O O O O Hf O O O O Hf Hf O O O O O Hf Hf O O O O O O O O Hf Hf Ag O O O Ag Ag O Ti Ag O O Ag Ag Ti O", "tags": "101101010100101010011001100100000010100100011100110111110010110101011110122222222111122111122121111111221112212121212212111211212211122212122222111111111111111", "positions_angstrom": [[5.47, 9.851, 12.934], [0.029, 0.477, 6.425], [4.343, 1.177, 11.122], [1.432, 1.058, 10.1], [0.359, 4.674, 5.786], [9.351, 2.494, 11.208], [9.82, 3.483, 7.808], [8.664, 1.191, 11.921], [0.684, 6.24, 7.996], [6.848, 9.668, 12.038], [0.181, 1.954, 5.774], [3.672, 9.9, 8.077], [10.285, 7.601, 10.212], [10.15, 7.222, 5.797], [4.501, 3.878, 9.732], [7.643, 7.976, 5.875], [10.299, 6.198, 9.346], [6.54, 6.491, 7.673], [8.519, 3.264, 5.505], [4.929, 10.47, 10.198], [1.448, 8.306, 12.299], [5.299, 6.483, 8.685], [2.772, 0.63, 7.476], [3.79, 4.263, 13.272], [8.31, 10.12, 11.568], [7.267, 3.893, 7.727], [9.726, 9.904, 8.946], [2.968, 4.925, 12.047], [4.418, 3.445, 8.176], [9.18, 8.419, 6.302], [9.658, 9.838, 5.626], [4.358, 3.107, 6.606], [4.987, 6.878, 5.594], [2.139, 1.494, 8.704], [0.048, 4.994, 12.018], [1.559, 10.446, 6.634], [4.226, 8.824, 12.57], [0.732, 6.16, 6.366], [6.57, 6.749, 6.085], [5.276, 7.992, 9.289], [3.713, 6.039, 6.257], [9.44, 8.628, 7.92], [3.912, 6.239, 7.861], [4.986, 2.565, 10.569], [4.239, 9.228, 9.428], [3.277, 6.502, 11.91], [8.556, 4.02, 8.682], [9.779, 0.637, 7.87], [4.913, 0.865, 12.611], [10.034, 6.46, 12.525], [2.232, 6.563, 5.864], [0.327, 2.092, 10.664], [5.417, 5.25, 9.76], [9.425, 9.099, 12.271], [8.43, 3.086, 10.003], [10.444, 7.892, 11.826], [7.074, 5.351, 5.434], [8.817, 5.601, 9.005], [9.548, 3.739, 12.259], [9.993, 3.36, 6.197], [0.404, 5.138, 10.431], [2.702, 1.048, 11.132], [3.708, 4.437, 5.909], [0.609, 10.15, 9.828], [3.584, 1.677, 6.517], [1.479, 4.662, 12.711], [7.146, 3.866, 6.103], [3.151, 4.272, 10.572], [3.0, 8.611, 10.274], [8.476, 9.973, 9.963], [2.999, 8.09, 11.805], [5.812, 2.971, 5.872], [9.403, 2.964, 17.659], [0.734, 6.597, 23.513], [7.737, 6.597, 23.506], [4.237, 10.478, 22.035], [5.986, 2.643, 23.136], [7.736, 10.48, 22.037], [5.986, 4.113, 21.743], [9.488, 6.642, 21.55], [9.485, 2.642, 23.142], [1.932, 2.387, 17.465], [4.263, 9.564, 17.847], [7.671, 0.259, 19.922], [7.73, 9.588, 18.159], [5.987, 6.641, 21.55], [9.487, 4.113, 21.752], [4.442, 4.249, 18.043], [0.723, 5.395, 19.927], [4.372, 5.498, 19.879], [6.124, 8.119, 15.726], [7.737, 5.228, 22.033], [7.732, 3.79, 23.563], [7.922, 8.956, 16.244], [0.736, 5.23, 22.038], [7.798, 4.171, 18.304], [4.118, 2.711, 19.282], [8.03, 7.982, 19.36], [0.714, 4.113, 17.975], [2.333, 1.414, 19.393], [2.554, 5.198, 18.111], [6.094, 5.51, 17.918], [2.483, 1.394, 21.553], [2.485, 9.366, 21.752], [9.539, 1.542, 19.434], [0.682, 0.31, 19.988], [2.418, 10.422, 18.012], [0.734, 10.48, 22.039], [5.988, 1.39, 21.553], [5.988, 6.882, 19.388], [2.482, 6.644, 21.555], [6.028, 0.272, 17.872], [4.236, 5.229, 22.034], [7.779, 2.769, 19.711], [4.238, 6.595, 23.508], [6.179, 2.995, 17.756], [9.485, 9.365, 21.747], [4.237, 3.788, 23.561], [4.278, 0.239, 19.846], [5.987, 9.362, 21.746], [5.952, 1.607, 19.417], [3.999, 7.959, 19.226], [7.724, 5.493, 19.901], [0.736, 1.348, 23.513], [1.335, 4.751, 15.873], [9.617, 6.733, 19.456], [2.486, 2.642, 23.139], [3.945, 0.358, 16.109], [7.735, 9.039, 23.563], [0.733, 9.04, 23.564], [9.504, 5.447, 17.925], [6.748, 6.563, 14.896], [2.474, 6.682, 19.483], [2.485, 7.892, 23.14], [4.237, 9.037, 23.562], [0.736, 3.79, 23.566], [6.066, 8.266, 17.875], [7.736, 1.347, 23.512], [0.803, 7.736, 18.951], [4.235, 1.346, 23.508], [2.486, 4.115, 21.75], [9.485, 1.393, 21.556], [5.986, 7.891, 23.136], [9.485, 7.891, 23.136], [5.475, 1.895, 15.774], [0.927, 10.363, 15.544], [0.707, 2.806, 19.554], [9.366, 0.214, 17.93], [2.551, 6.718, 16.033], [0.639, 8.973, 17.238], [4.025, 3.915, 16.079], [2.263, 0.943, 16.196], [5.342, 5.39, 14.121], [4.096, 8.172, 16.323], [2.139, 2.206, 14.763], [9.903, 1.491, 16.027], [9.508, 9.42, 14.864], [2.616, 3.884, 14.903], [5.903, 9.647, 14.437]]}, "structure_after_r2SCAN": {"cell_angstrom": [10.5, 10.5, 29.0], "elements": "Si Si Si Si O Si O O O O O O O O Si O Si O O O O Si Si O Si O Si Si O Si O Si O O Si O O Si Si O Si O O O Si O Si O O O O O O O O Si O O O Si O O O O O O Si O O O Si O O O O Hf Hf Hf O O Hf O Hf O Hf O O Hf O O Hf Hf O O Hf Hf O O Hf Hf O O O O Hf O O Hf O Hf O O Hf O O O O O O O Hf O O O O Hf Hf O O O O O Hf Hf O O O O O O O O Hf Hf Ag O O O Ag Ag O Ti Ag O O Ag Ag Ti O", "tags": "101101010100101010011001100100000010100100011100110111110010110101011110122222222111122111122121111111221112212121212212111211212211122212122222111111111111111", "positions_angstrom": [[5.494, 9.817, 12.888], [0.029, 0.477, 6.425], [4.337, 1.178, 11.138], [1.43, 1.056, 10.101], [0.359, 4.674, 5.786], [9.345, 2.487, 11.202], [9.82, 3.483, 7.808], [8.658, 1.18, 11.907], [0.684, 6.24, 7.996], [6.816, 9.664, 11.913], [0.181, 1.954, 5.774], [3.672, 9.9, 8.077], [10.3, 7.591, 10.201], [10.15, 7.222, 5.797], [4.502, 3.881, 9.73], [7.643, 7.976, 5.875], [10.301, 6.189, 9.346], [6.54, 6.491, 7.673], [8.519, 3.264, 5.505], [4.909, 10.489, 10.186], [1.422, 8.341, 12.299], [5.299, 6.483, 8.685], [2.772, 0.63, 7.476], [3.906, 4.347, 13.181], [8.3, 10.111, 11.538], [7.267, 3.893, 7.727], [9.726, 9.904, 8.946], [2.972, 4.948, 12.007], [4.418, 3.445, 8.176], [9.18, 8.419, 6.302], [9.658, 9.838, 5.626], [4.358, 3.107, 6.606], [4.987, 6.878, 5.594], [2.139, 1.494, 8.704], [0.069, 4.975, 12.0], [1.559, 10.446, 6.634], [4.21, 8.825, 12.562], [0.732, 6.16, 6.366], [6.57, 6.749, 6.085], [5.258, 7.992, 9.291], [3.713, 6.039, 6.257], [9.44, 8.628, 7.92], [3.912, 6.239, 7.861], [4.969, 2.574, 10.586], [4.23, 9.236, 9.433], [3.224, 6.529, 11.847], [8.556, 4.02, 8.682], [9.779, 0.637, 7.87], [4.923, 0.838, 12.614], [10.056, 6.442, 12.509], [2.232, 6.563, 5.864], [0.314, 2.088, 10.64], [5.431, 5.246, 9.752], [9.396, 9.078, 12.224], [8.423, 3.086, 10.0], [10.43, 7.884, 11.817], [7.074, 5.351, 5.434], [8.817, 5.601, 9.005], [9.562, 3.724, 12.257], [9.993, 3.36, 6.197], [0.392, 5.108, 10.406], [2.692, 1.055, 11.141], [3.708, 4.437, 5.909], [0.611, 10.147, 9.819], [3.584, 1.677, 6.517], [1.506, 4.639, 12.651], [7.146, 3.866, 6.103], [3.14, 4.296, 10.527], [2.978, 8.648, 10.27], [8.468, 9.991, 9.931], [2.968, 8.116, 11.798], [5.812, 2.971, 5.872], [9.92, 2.928, 17.582], [1.238, 6.547, 23.403], [8.241, 6.546, 23.396], [4.74, 10.428, 21.925], [6.49, 2.592, 23.026], [8.24, 10.429, 21.927], [6.49, 4.063, 21.633], [9.992, 6.591, 21.44], [9.989, 2.592, 23.032], [2.447, 2.365, 17.373], [4.743, 9.544, 17.787], [8.173, 0.192, 19.796], [8.199, 9.548, 18.004], [6.491, 6.59, 21.44], [9.991, 4.063, 21.641], [4.937, 4.204, 17.97], [1.226, 5.345, 19.807], [4.872, 5.452, 19.776], [6.487, 8.052, 15.601], [8.241, 5.177, 21.922], [8.236, 3.74, 23.453], [8.28, 8.931, 16.054], [1.24, 5.179, 21.928], [8.302, 4.123, 18.214], [4.615, 2.664, 19.203], [8.529, 7.932, 19.194], [1.206, 4.099, 17.919], [2.824, 1.379, 19.288], [3.067, 5.171, 18.01], [6.58, 5.477, 17.814], [2.987, 1.343, 21.443], [2.989, 9.316, 21.642], [10.042, 1.473, 19.314], [1.174, 0.257, 19.87], [2.898, 10.381, 17.926], [1.238, 10.43, 21.928], [6.492, 1.34, 21.442], [6.485, 6.843, 19.277], [2.986, 6.594, 21.444], [6.517, 0.245, 17.765], [4.74, 5.178, 21.924], [8.292, 2.72, 19.613], [4.742, 6.544, 23.398], [6.672, 2.959, 17.692], [9.989, 9.314, 21.636], [4.741, 3.737, 23.451], [4.787, 0.185, 19.736], [6.491, 9.312, 21.636], [6.459, 1.561, 19.316], [4.504, 7.921, 19.166], [8.232, 5.45, 19.794], [1.239, 1.297, 23.403], [1.769, 4.724, 15.825], [10.112, 6.701, 19.353], [2.99, 2.591, 23.028], [4.442, 0.343, 16.056], [8.238, 8.988, 23.453], [1.237, 8.989, 23.454], [10.005, 5.421, 17.823], [7.045, 6.508, 14.702], [2.985, 6.647, 19.385], [2.989, 7.842, 23.03], [4.741, 8.986, 23.452], [1.24, 3.74, 23.456], [6.528, 8.23, 17.768], [8.24, 1.297, 23.402], [1.311, 7.7, 18.88], [4.739, 1.295, 23.397], [2.99, 4.064, 21.639], [9.989, 1.343, 21.446], [6.49, 7.84, 23.026], [9.989, 7.841, 23.026], [5.998, 1.864, 15.651], [1.44, 10.314, 15.44], [1.206, 2.753, 19.464], [9.844, 0.169, 17.778], [2.898, 6.716, 15.933], [1.15, 8.915, 17.154], [4.528, 3.863, 15.997], [2.755, 0.906, 16.105], [5.584, 5.41, 13.898], [4.494, 8.097, 16.295], [2.577, 2.157, 14.679], [10.381, 1.523, 15.858], [10.039, 9.354, 14.951], [3.059, 3.828, 14.92], [6.068, 9.538, 14.326]]}, "run_times": ["melt and quench of 2 cells with the learned potential PET-MAD, 64 runs (159 atoms): 2,038 to 5,096 s each on 4 vCPUs (AMD EPYC, Intel Xeon).", "r²SCAN relaxation, 122 runs (159 atoms): 91 to 1,051 s each on 16 vCPUs (AMD EPYC, Intel Xeon).", "HSE06 single point, 4 runs (159 atoms): 439 to 852 s each on 16 vCPUs (AMD EPYC, Intel Xeon)."]}